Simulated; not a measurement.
{"material": "amorphous In₈₇Zn₁₃ oxide", "family": "amorphous oxide semiconductors", "design": {"base": "In", "second": "Zn", "second_percent": 13, "third": null, "third_percent": 0, "fourth": null, "fourth_percent": 0}, "nominal_atomic_percent": {"In": 35.73, "O": 58.93, "Zn": 5.34}, "method": "One cell of this glass, which learned potentials quenched from the melt and DFT then relaxed. One cell's values scatter about the glass's. Springs kept the hot anions from pairing. So fast a quench leaves more disorder than a real glass has, and the composition may really crystallise or unmix. VASP then calculated the cells in r²SCAN+rVV10 at one k-point, without spin. A cell counts as relaxed if no force is over 0.15 eV/Å. A learned potential proposes how the ions follow a strain or a field, and directions in which it slides are pinned. That can leave one cell's modulus a fifth too high. The moduli are Voigt's averages, an upper bound. Neighbours are counted within 1.32 times the cation's usual distance to its three nearest anions, and their means are over the cations. The mean bond length averages each kind of bond's median. The formation energy is from the elements' crystals and molecules, whose runs had their own cutoff and k-meshes, with no correction. The electrons' responses are plain r²SCAN's. The spectrum is of independent electrons on a finer mesh, with the empty bands raised by HSE06's shift. Tauc's line is fitted where α is 30,000 to 200,000 per cm, and no gap is given where it ends well below the cells' lowest transitions. The index is at 633 nm, from ε∞ in a finite field, with that spectrum's dispersion.", "check_against_measurements": {"summary": "Against measurements on dense films and bulk glasses of oxides and oxynitrides, this method's mean error, and its root-mean-square error in a change, were: density 1% low and 5% (45 cases); Young's modulus 18% low and 21% (29 cases); index 1% high and 3% (34 cases); dielectric constant κ 3% low and 37% (76 cases); Tauc gap 13% low and 23% (31 cases, and 1 with no value). Over amorphous materials of all sorts, they were 1% high and 2% for 50 bond lengths, and 1% high and 13% for 53 coordination numbers. No formation energy or thermal conductivity was compared.", "properties": {"density": {"bar": "met", "least_change_taken_as_resolved": "12%"}, "Young's modulus": {"bar": "missed, with an error in a change of 21% (23% among films), against a bar of 11% and 64% for predicting no change", "least_change_taken_as_resolved": "26%"}, "refractive index": {"bar": "missed, with an error in a change of 4.1% among films, against a bar of 3.5% and 19% for predicting no change", "least_change_taken_as_resolved": "7%"}, "dielectric constant κ": {"bar": "missed, with an error in a change of 37% (45% among films), against a bar of 15% and 90% for predicting no change", "least_change_taken_as_resolved": "57%"}, "mean bond length": {"bar": "missed, with an error in a change of 2.7% among films, against a bar of 2% and 22% for predicting no change", "least_change_taken_as_resolved": "4%"}, "mean coordination number": {"bar": "missed, with an error in a change of 13% (15% among films), against a bar of 10% and 69% for predicting no change", "least_change_taken_as_resolved": "17%"}}}, "atoms_in_the_cell": {"In": 36, "O": 59, "Zn": 5}, "density_g_per_cm3": 6.883, "youngs_modulus_gpa": 120.045, "mean_coordination": 5.561, "mean_bond_length_angstrom": 2.148, "formation_energy_ev_per_atom": -1.769, "bulk_modulus_gpa": 120.33, "shear_modulus_gpa": 45.004, "failures": [], "structure_from_the_learned_potential": {"cubic_cell_side_angstrom": 10.956, "positions_angstrom": {"In": [[9.797, 5.011, 6.232], [4.878, 4.513, 2.634], [6.766, 10.135, 8.85], [1.078, 10.44, 2.508], [6.821, 8.588, 6.044], [7.872, 2.426, 8.552], [9.006, 7.108, 8.684], [1.928, 3.243, 2.632], [5.532, 2.486, 0.14], [1.64, 10.395, 8.027], [9.752, 7.664, 3.803], [6.931, 0.948, 5.687], [9.618, 10.172, 6.777], [4.153, 6.736, 5.469], [5.406, 7.217, 10.869], [1.086, 7.377, 6.823], [0.808, 8.116, 10.603], [10.823, 2.041, 5.313], [10.75, 5.443, 1.227], [10.51, 3.972, 9.171], [10.113, 2.117, 1.22], [3.669, 9.959, 10.944], [4.068, 0.826, 2.659], [2.056, 1.789, 10.323], [2.941, 4.936, 10.207], [7.7, 5.06, 0.183], [7.001, 5.465, 5.052], [6.066, 5.574, 8.141], [3.959, 10.239, 5.442], [2.753, 7.065, 2.106], [4.654, 1.629, 8.187], [9.673, 10.876, 10.08], [6.186, 8.031, 2.904], [8.948, 10.848, 3.332], [8.022, 3.186, 3.169], [4.653, 3.113, 5.435]], "O": [[8.095, 8.773, 7.697], [3.268, 0.399, 9.142], [8.536, 0.394, 8.174], [0.067, 8.921, 7.669], [6.252, 1.233, 9.514], [2.619, 7.175, 4.163], [5.335, 7.5, 7.074], [3.885, 2.761, 1.881], [8.107, 1.382, 2.051], [5.421, 6.221, 3.75], [9.262, 4.011, 1.655], [0.676, 3.909, 5.67], [8.783, 1.698, 4.676], [10.533, 9.638, 3.881], [1.42, 6.173, 0.02], [9.5, 3.278, 7.468], [3.3, 2.435, 6.833], [3.255, 4.077, 4.137], [1.289, 5.258, 2.651], [6.316, 2.447, 6.953], [0.343, 0.436, 6.469], [6.222, 3.585, 4.104], [7.852, 10.009, 10.652], [1.661, 8.709, 1.439], [2.493, 0.424, 1.06], [8.077, 10.2, 5.301], [4.3, 6.236, 9.284], [5.073, 1.026, 4.588], [0.993, 3.111, 0.677], [7.049, 6.903, 1.251], [7.663, 9.454, 2.361], [5.236, 8.822, 4.631], [9.914, 7.268, 1.815], [9.832, 8.498, 10.163], [6.731, 3.957, 9.529], [2.501, 5.889, 6.637], [7.135, 6.671, 9.632], [2.826, 9.086, 6.798], [2.718, 10.76, 3.829], [7.763, 7.46, 4.477], [5.235, 0.458, 0.999], [10.681, 6.02, 7.935], [10.871, 6.663, 5.207], [5.254, 4.992, 6.273], [4.014, 5.666, 1.058], [5.165, 9.041, 9.706], [3.874, 3.0, 9.961], [10.318, 0.014, 1.286], [8.818, 4.7, 4.409], [9.585, 5.448, 10.326], [0.454, 1.842, 3.235], [2.415, 8.795, 9.524], [7.921, 5.873, 6.993], [5.627, 10.623, 6.993], [1.576, 3.717, 8.978], [4.494, 8.415, 1.461], [0.618, 0.42, 9.548], [6.509, 3.816, 1.404], [9.417, 2.266, 10.156]], "Zn": [[8.531, 8.302, 0.804], [7.039, 10.904, 1.157], [2.095, 3.964, 7.091], [3.949, 8.145, 8.337], [1.576, 5.482, 4.599]]}}, "structure_relaxed_by_dft": {"cubic_cell_side_angstrom": 10.925, "positions_angstrom": {"In": [[9.779, 5.006, 6.208], [4.86, 4.501, 2.623], [6.742, 10.097, 8.82], [1.071, 10.408, 2.515], [6.793, 8.574, 6.028], [7.858, 2.413, 8.522], [8.985, 7.08, 8.656], [1.914, 3.233, 2.639], [5.53, 2.47, 0.144], [1.638, 10.368, 8.003], [9.714, 7.634, 3.783], [6.92, 0.949, 5.673], [9.6, 10.13, 6.733], [4.128, 6.723, 5.463], [5.392, 7.197, 10.841], [1.097, 7.366, 6.805], [0.798, 8.084, 10.577], [10.774, 2.047, 5.32], [10.731, 5.414, 1.212], [10.486, 3.959, 9.134], [10.081, 2.103, 1.214], [3.646, 9.927, 10.919], [4.051, 0.826, 2.654], [2.047, 1.791, 10.29], [2.938, 4.917, 10.177], [7.684, 5.049, 0.189], [6.973, 5.449, 5.043], [6.05, 5.553, 8.121], [3.941, 10.216, 5.434], [2.753, 7.054, 2.117], [4.639, 1.636, 8.174], [9.644, 10.826, 10.042], [6.163, 8.012, 2.898], [8.93, 10.813, 3.312], [7.999, 3.182, 3.155], [4.637, 3.097, 5.42]], "O": [[8.082, 8.743, 7.668], [3.259, 0.396, 9.117], [8.513, 0.39, 8.126], [0.068, 8.896, 7.656], [6.245, 1.222, 9.489], [2.594, 7.18, 4.167], [5.332, 7.47, 7.056], [3.868, 2.755, 1.865], [8.07, 1.382, 2.038], [5.381, 6.209, 3.738], [9.236, 4.002, 1.644], [0.682, 3.906, 5.643], [8.754, 1.698, 4.664], [10.511, 9.605, 3.9], [1.416, 6.144, 0.002], [9.489, 3.249, 7.418], [3.274, 2.396, 6.802], [3.243, 4.065, 4.131], [1.299, 5.256, 2.638], [6.291, 2.447, 6.936], [0.355, 0.443, 6.465], [6.203, 3.578, 4.093], [7.822, 9.975, 10.616], [1.665, 8.692, 1.434], [2.47, 0.436, 1.064], [8.054, 10.165, 5.268], [4.285, 6.217, 9.252], [5.071, 1.025, 4.563], [0.981, 3.123, 0.677], [7.032, 6.875, 1.264], [7.649, 9.42, 2.355], [5.21, 8.807, 4.612], [9.901, 7.245, 1.796], [9.802, 8.484, 10.121], [6.72, 3.945, 9.5], [2.5, 5.871, 6.635], [7.113, 6.66, 9.609], [2.813, 9.04, 6.77], [2.699, 10.738, 3.834], [7.73, 7.431, 4.468], [5.206, 0.448, 0.99], [10.671, 5.996, 7.916], [10.83, 6.662, 5.203], [5.226, 4.969, 6.264], [4.004, 5.656, 1.048], [5.147, 9.014, 9.682], [3.881, 2.993, 9.924], [10.279, 10.921, 1.291], [8.797, 4.698, 4.385], [9.56, 5.438, 10.285], [0.432, 1.835, 3.229], [2.402, 8.768, 9.494], [7.907, 5.844, 6.982], [5.61, 10.583, 6.967], [1.581, 3.684, 8.95], [4.479, 8.401, 1.466], [0.613, 0.422, 9.525], [6.492, 3.807, 1.404], [9.388, 2.261, 10.121]], "Zn": [[8.504, 8.277, 0.79], [7.01, 10.866, 1.151], [2.101, 3.951, 7.064], [3.937, 8.115, 8.317], [1.56, 5.472, 4.586]]}}, "run_times": ["melt and quench on the learned potential PET-MAD-S 1.6, 6 runs (100 to 102 atoms): 2,535 to 4,192 s each on 16 vCPUs (AMD EPYC, Intel Xeon).", "r²SCAN+rVV10 relaxation in VASP, 6 runs (100 to 102 atoms): 747 to 2,708 s each on 16 vCPUs (AMD EPYC).", "r²SCAN response to a field in VASP, 4 runs (100 to 102 atoms): 2,029 to 4,184 s each on 16 vCPUs (AMD EPYC, Intel Xeon).", "r²SCAN+rVV10 force constants in VASP, 4 runs (100 to 102 atoms): 1,377 to 1,997 s each on 16 vCPUs (AMD EPYC, Intel Xeon).", "r²SCAN+rVV10 elastic constants in VASP, 6 runs (100 to 102 atoms): 2,303 to 4,220 s each on 16 vCPUs (AMD EPYC, Intel Xeon).", "HSE06 levels in VASP, 4 runs (100 to 102 atoms): 262 to 460 s each on 16 vCPUs (AMD EPYC, Intel Xeon).", "r²SCAN optical spectrum in VASP, 4 runs (100 to 102 atoms): 1,428 to 2,297 s each on 16 vCPUs (AMD EPYC, Intel Xeon)."]}